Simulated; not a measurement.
{"formula": "MgGeAs2", "space_group": "I-42d", "property": "point defect", "of": {"defect": "interstitial H"}, "method": {"name": "HSE06 supercell at one k-point, with the atoms relaxed from where r²SCAN left them after a search in PBEsol, and corrected for its size, with r²SCAN's changes of energy in a larger supercell of 96 atoms", "program": "VASP 6.6.1, with our DFT code for the band gap and the permittivities, and pydefect 0.10.1 for the correction", "known_error": "Hydrogen's levels were 0.09 eV from measured ones on average in eight semiconductors; those tests had no larger supercell and no relaxation in the hybrid."}, "notes": ["Charges from +1 to −3 were calculated, in a supercell of 48 atoms whose images lie 10.9 Å apart. There, at one mean-value k-point, away from Γ, VASP relaxed 20 defect structures with PBEsol, and then, with r²SCAN, the best at each charge that the defect held. A relaxation stops, often at its first step in the second functional, once it is predicted to gain under 4 meV more in the first or 8 meV in the second, and that gain is counted. One that runs out of steps may have up to 50 meV left. The size correction (after Kumagai and Oba) uses a static permittivity of 11.9 to 12.5 by axis.", "Only its likeliest places were calculated, so a lower one may have been missed. Only the nearest neighbours are listed, so longer bonds may be left out.", "The remaining notes are on the crystal's structure and ground state.", "The gap in r²SCAN is typically 20 to 30% too narrow, by our tests."], "caution": "Some of these results are doubtful; see the notes after them.", "values": {"host_band_gap_eV": 1.53, "stable_charges": null, "transition_levels": [{"charges": "+1/-1", "above_valence_band_eV": null, "below_conduction_band_eV": null}]}, "structure": {"cell": {"a": 5.962, "c": 11.097}, "sites": [["Mg", "4a", 0, 0, 0], ["Ge", "4b", 0, 0, 0.5], ["As", "8d", 0.2752, 0.25, 0.125]], "relaxed_in": "r²SCAN", "starting_structure": "a calculated one from the Materials Project"}, "ground_state": {"method": "r²SCAN", "program": "our DFT code", "energy_above_hull_meV_per_atom": 8, "magnetic_order": "none"}, "notes_on_the_results": {"notes": ["VASP then relaxed the perfect cell and five of the defect's structures in HSE06, on the same lattice. The perfect cell's atoms moved by up to 0.02 Å, which gained 0.01 eV, and the defect's structures were given the same moves beforehand. The valence-band top is the perfect cell's highest level, moved by r²SCAN's step from its k-point to the true top. The gap of 1.53 eV is HSE06's by our DFT code on r²SCAN's structure, plus the 0.02 eV by which relaxing widened it at the cell's k-point.", "With r²SCAN, VASP also relaxed the states that are stable or nearly so in a larger supercell, of 96 atoms whose images lie 13.8 Å apart, and corrected them likewise. That changed their energies by 0.00 eV at +1, +0.01 eV at 0 and +0.08 eV at −1. HSE06 wasn't run in that cell, and its energies at those charges are given the same changes.", "As the Fermi level rises through the gap, the defect's charge seems to go from +1 to −1. (+1/−1) isn't settled: at a charge of 0, the search for a trapped electron found only one that has at most a quarter of its orbital on any one atom, and whose depth this method can't give. Whatever that state's energy, the charges +1 and −1 cross 1.15 eV above the valence-band top and 0.38 eV below the conduction-band bottom, so the donor level is at least that deep. The charge of −1 may not be stable at all, since the state at a charge of 0 may lie lower.", "Counting from the valence-band top, the study from r²SCAN's energies, in HSE06's gap of 1.51 eV on r²SCAN's structure, has (+1/−1) at 1.04 eV.", "At a charge of +1, it has 1 As at 1.54 Å. At a charge of −1, it has 1 Ge at 1.68 Å, and one Ge atom has moved 0.7 Å towards it.", "The defect's own relaxation in HSE06 gained 0.03 eV at +1, 0.01 eV at 0, 0.03 eV at −1, 0.03 eV at −2 and 0.02 eV at −3.", "From H₂ gas at 1000 K and 1 bar, whatever else that would form, H⁺ costs 0.77 eV with the Fermi level at the valence-band top.", "At a charge of −3 at least one starting structure didn't settle, or rearranged the whole cell, and is left out.", "These further numbers aren't settled. By HSE06's own states, at +1, 0, −1, −2 and −3, (+1/0) lies 0.08 eV inside the conduction band."]}, "run_times": {"this_property": ["Our DFT code, r²SCAN single point (8 atoms, 75 k-points): 8 s on 4 vCPUs (AMD EPYC).", "Our DFT code, HSE06 single point with band energies (8 atoms, 75 k-points, bands at 5 k-points): 66 s on 16 vCPUs (AMD EPYC).", "Our DFT code, r²SCAN single point with band energies (8 atoms, 5×5×5 k-mesh, bands at 4 k-points): 11 s on 4 vCPUs (AMD EPYC).", "Our DFT code, r²SCAN DFPT Γ-point phonons, permittivity and Born charges with their ground state (8 atoms, 147 k-points, 8×8×8 k-mesh for the density and further k-points of its own for the field's response): 7.6 min on 4 vCPUs (Intel Xeon Platinum 8259CL).", "pydefect, finite-size charge corrections, 35 runs: 2 to 5 s each on 4 vCPUs, summing to 93 s.", "Its runs, timed or not, include those on the perfect crystal, and the semilocal search for the defect's structures."]}}